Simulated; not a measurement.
{"formula": "LaIrSiH", "space_group": "P4/nmm", "property": "optical response and colour of a metal", "method": {"name": "r²SCAN", "program": "dft", "known_error": "In our tests on 21 metals, its reflectance near 633 nm missed the measured one by 4 percentage points in the median, but by 19 to 28 in copper, TiN and AuAl₂, and in an earlier test by 38 in VN."}, "notes": ["The spectrum is that of independent particles, without local fields or spin–orbit coupling. The free electrons' damping isn't calculated, but taken as 0.1 eV. The transitions between bands are smeared by 0.1 eV, and their lifetimes, which would smooth peaks and dips, are left out.", "A reflectance is a flat surface's at normal incidence, and the colour is that of its mirror reflection in daylight. They and ε are means over polarisations. The film is free-standing and has that mean ε, and the sunlight is AM1.5G. The sphere is far smaller than the wavelength, and a value for a range is a mean over photon energy.", "r²SCAN misplaces the f levels of La, so the transitions from or to them are unreliable.", "The lowest plasmon is taken as the first energy at which ε₁ rises through zero with an ε₂ under 2, or under 5 if that zero is sharp. The strongest peak of energy loss can lie far higher. Over 8 eV ε₁ often grazes zero, so the plasmon can be many eV wide, and another zero could have counted. Its energy hasn't been tested against measurement."], "structure": {"origin_choice": 2, "cell": {"a": 4.099, "c": 8.049}, "sites": [["La", "2c", 0.25, 0.25, 0.332], ["Ir", "2a", 0.75, 0.25, 0], ["Si", "2c", 0.25, 0.25, 0.8451], ["H", "2b", 0.75, 0.25, 0.5]], "relaxed_in": "r²SCAN", "starting_structure": "a calculated one, made by putting other elements into a structure from the Materials Project or the Crystallography Open Database and relaxing it with the learned potential PET-OMat"}, "values": {"unscreened_plasma_energy_of_free_electrons_eV": 3.42, "least_unscreened_plasma_energy_over_polarisations_eV": 3.25, "polarisation_of_plasmon_and_onset": "none, as they are those of the mean ε", "lowest_plasmon_eV": 15.62, "interband_onset_eV": null, "reflectance_percent": {"450 nm": 44, "550 nm": 46, "633 nm": 40, "650 nm": 39}, "permittivity_at_633_nm": {"ε1": 9.9, "ε2": 13}, "interband_ε2": {"0.5 eV": 23, "0.75 eV": 5.1, "1 eV": 6.2, "1.25 eV": 8.7, "1.5 eV": 12, "2 eV": 13, "3 eV": 9.4, "5 eV": 7.1}, "colour_CIELAB": {"L*": 72, "a*": -4, "b*": 2, "C*": 5}, "sunlight_absorbed_by_an_opaque_piece_percent": 57, "daylight_through_a_10_nm_film_percent": 28, "width_of_hyperbolic_range_eV": 0.0, "absorption_of_a_small_sphere_in_water_um2_per_um3": {"400 to 700 nm": 15, "700 to 1350 nm": 6.2}, "mean_interband_ε2_from_800_to_2500_nm": 8.6}, "ground_state": {"method": "r²SCAN", "program": "dft", "energy_above_hull_meV_per_atom": 0, "magnetic_order": "none"}, "notes_on_the_results": {"notes": ["The free electrons' plasma energy is 3.42 eV (3.5 across c and 3.3 along c). The mean ε₁ first rises through zero at 0.88 eV, but with an ε₂ of 7.4 that is too damped to count as a plasmon. The lowest zero that is sharp, or has little loss, is the plasmon at 15.62 eV.", "Up to 8 eV, the mean ε₂ of the transitions between bands has local peaks of 17 at 2.2 eV and 11 at 4.0 eV. It is already over 1 at 0.3 eV, the lowest energy that is looked at, so no onset is given. A clear window, in which it stays under 1 just above the plasmon, is looked for only where the plasmon lies under 5 eV.", "At 633 nm, by axis, ε is 12 + 16i across c and 6.2 + 6.7i along c. Depending on the polarisation, it reflects 45% across c and 29% along c, a contrast of 16 points.", "Between 0.5 and 5 eV, a small sphere of it in water absorbs with its most prominent peak at 0.76 eV, where its cross-section for each volume is 10 μm² per μm³ and ε is −2.9 + 5.9i for the polarisation that absorbs most. By 5 eV that cross-section has risen further, to 47. The sphere's plasmon needs ε₁ near −3.5 and a small ε₂.", "From 7.05 eV to 7.48 eV, ε₁ is negative for one polarisation and positive for another, and that is the widest of several such stretches. But to count as hyperbolic it has to be larger in size than ε₂ in both, and no such range is 0.05 eV wide. Within that stretch it comes nearest at 7.32 eV, where ε is 0.87 + 4.5i across c and −0.78 + 4.0i along c."]}, "run_times": {"this_property": ["r²SCAN single point with independent-particle optics (8 atoms, 432 k-points, 109 bands, k·p interpolation between the k-points): 88 s on 4 vCPUs (Intel Xeon)."]}}